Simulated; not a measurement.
{"property": "capture of carriers at a defect's level", "host": "4H-SiC", "formula": "SiC", "space_group": "P6_3mc", "defect": "Be on a site of Si next to Ti on a site of Si", "symbol": "Be_Si–Ti_Si", "level": "(-1/-2)", "lies_on": "the hexagonal site of Si and the quasi-cubic site of Si", "series": ["Capture at the levels of Be_Si–Ti_Si in 4H-SiC", "Capture at the (-1/-2) level of Be_Si in 4H-SiC, alone and with a neighbouring defect", "Capture at the (-1/-2) level of Ti_Si in 4H-SiC, alone and with a neighbouring defect"], "method": "Every value is calculated by DFT, and not measured, in our plane-wave PAW DFT code. Each is under its method's name: the screened hybrid HSE06; DD-r²SCAN, which is r²SCAN with a share of 1/ε∞ = 0.151 of unscreened exact exchange; the middle-range hybrid HISS; or plain r²SCAN, whose gap is too narrow. The cell has 160 sites, on r²SCAN's lattice, with a shifted 2×2×2 k-mesh and smooth cutoffs centred on 390 eV (HSE06, DD-r²SCAN, HISS and r²SCAN). Each charge's start came from a search of many sites, shapes and spins in r²SCAN and HSE06, on an earlier build. HSE06 relaxed those starts. To find two states that a downhill path joins, one charge's structure is then given the other charge and relaxed. Each method relaxed both states at those spins, and followed each along the line through the minima, with closed shells kept unpolarised. Lower electronic states were searched for at both minima's structures, and not at the other points. The points take a looser SCF tolerance than the default, which moved a test's energy by under 0.2 meV. Where the carrier leaves its orbital on the defect, the difference of the two curves is extended as a straight line. Levels have Kumagai and Oba's correction (Phys. Rev. B 89, 195205), and count from that method's own band edges. The ions beyond the cell are added, as a second vibration that a point charge displaces, to the relaxation energies, Huang–Rhys factors, light, barriers and cross-sections. Cross-sections follow Alkauskas, Yan and Van de Walle (Phys. Rev. B 90, 075202), on each method's anharmonic curves. All take HSE06's electron–phonon coupling with the bands within 26 meV of the edge, uncorrected for the cell's charge, and a point charge's Sommerfeld factor at HSE06's harmonic mean mass. That analysis is by our own code. There is no spin–orbit coupling, dispersion term, vibrational entropy or narrowing of the gap by vibrations.", "lab_check": {"result": "This kind missed most of the marks that were set before it was compared with measurements. Only its levels passed. The figures are HSE06's, mostly for Si, Ge and GaN, and no gate oxide or silicon nitride was checked.", "levels": "Passed in HSE06 and DD-r²SCAN, and missed in the other two. 55 of 57 were found, and missed by 0.13 eV on average (10% of the gap), and by up to 0.67. DD-r²SCAN's missed by 0.13, HISS's by 0.18 and r²SCAN's by 0.28. Differences within a host missed by 0.14 eV, which is 90% of their mean size, though those over 0.2 eV had the right sign in 93% of pairs. The only three in oxides (Ga₂O₃ and ZnO) were all about 0.4 eV too shallow (34 to 71% of their depth). HSE06's gaps of GaN and AlN are 8% too narrow, and the other hybrids' 5 to 16% too wide. Oxides' gaps may be further off.", "relaxation_energies": "Missed. 20 were too large by 0.17 eV on average (53% of the measured mean), as an offset and not a factor, and the other hybrids' were larger still. In GaN about 0.07 eV of that comes from how the measured ones are defined. Changes within a host were good to 28%, and those over 0.1 eV had the right sign in 96% of pairs. Ten phonon energies were 37% too low, largely as they leave out the ions beyond the cell.", "light": "Missed. All 16 energies were too low, by 0.45 eV on average (17%; DD-r²SCAN's missed by 12% and HISS's by 11%) and by up to 1.3 in ZnO, though changes over 0.2 eV within a host all had the right sign. Ten widths in GaN were within 11% on average, but their order was unreliable.", "cross_sections": "Missed badly. 30 of 44 got a value. The 16 that release under three times their relaxation energy were off by a median factor of 10, and by up to 10⁵. The other 14 were off by a median factor of about 6,000, and by up to 10¹⁰ or more, nearly all too low, as were all 7 at attractive centres.", "barriers": "Missed. The cross-sections' own had a value for only 11, which missed by 0.02 eV on average, or as much as their size. Of the 16 classical barriers on the curves, 8 were under 0.1 eV, and the rest were 0.12 to 2.3 eV. So a high barrier or a small cross-section here doesn't show that the real capture is slow."}, "known_error": "A random sample, of 69 levels of 25 defects, was repeated in HSE06 in a cell about twice as large, at one k-point. In gaps over 2 eV the levels moved by 0.3% of the gap on average, the relaxation energies by 1.5% of their mean and the barriers by 5% of theirs. In narrower gaps those were 1.3%, 7% and 27%, the last mostly in a few cases. Cross-sections typically moved under twofold, but at worst by over 10⁵ (in Ge). By the later, fuller set of those repeats, about one in nine distances between the minima, and one in seven Huang–Rhys factors, moved by 10% or more. Searching 26 crossings in all coordinates changed their barriers by about 20% of their mean, and lowered 5 by over 0.1 eV. In a small cell, VASP's HSE06 repeated 172 sums of the two relaxation energies to 0.3% of their mean in the wider gaps, and to 0.5% in the narrower. In one more it ended in another electronic state, and was 55% higher. A barrier that rests on an extended curve is rough. Searching 61 defects again, with three times the random moves, found a lower state at 7 of their 183 stable charges (4%).", "definitions": "Q is the mass-weighted distance along the straight line from the higher charge's minimum (x = 0) to the lower's (x = 1). A charge's relaxation energy is its energy at the other's structure above its own minimum. Its phonon energy is from the cell's curvature along Q about that minimum, and its Huang–Rhys factor counts the phonons in its relaxation. A barrier on the curves is the least classical energy at which the two states meet, with the carrier at its band's edge. Tunnelling or a crossing off the line can make a real activation energy far lower, and a repulsive centre's field adds to it. Marcus's is (released − λ)²/4λ, for the mean relaxation energy λ, where the two are within twofold. A capture is inverted if it releases more than the final charge's relaxation energy. Light's energies are vertical ones, between the level and that band's edge. They're given where they lie in the gap and both charges keep the carrier on the defect, and don't show that it glows. A width is at half height, for a Gaussian. It takes one vibration along the line for all those in the cell, and so is narrower than they would give wherever soft and stiff ones both take part. A cross-section is for direct capture by many phonons alone, into one final structure, and is the coefficient over √(3kT/m), with the density-of-states mass. It leaves out capture through excited or hydrogen-like states, other vibrations, Auger capture and light, so a real one can be far larger. The carrier is taken to be in its band, though many oxides trap holes by themselves. A host's atom between the sites, with an empty site beside it, has sometimes just swung aside by about 1 Å, with its bonds whole. A small v is a vacancy.", "notes_with_values_in_HSE06_unless_they_name_another_method": ["Some of these results are doubtful; see the notes after them."], "band_gap_eV": {"HSE06": 3.14, "DD-r²SCAN": 3.5, "HISS": 3.68, "r²SCAN": 2.61}, "level_above_valence_band_eV": {"HSE06": 1.04, "DD-r²SCAN": 1.23, "HISS": 1.38, "r²SCAN": 0.75}, "distance_between_the_minima_u½Å": {"HSE06": 1.12, "DD-r²SCAN": 1.19, "HISS": 1.32, "r²SCAN": 0.97}, "longest_move_of_an_atom_Å": {"HSE06": 0.23, "DD-r²SCAN": 0.25, "HISS": 0.28, "r²SCAN": 0.2}, "part_of_each_relaxation_energy_from_ions_beyond_the_cell_eV": 0.09, "states": [{"charge": -1, "net_spin_μB": 1, "structure_in_HSE06": "One Be lies on a 4-fold site of Si, with 4 C at 1.81 to 2.26 Å. One Ti lies on a 4-fold site of Si, with 4 C at 1.95 to 2.06 Å. Those two atoms are 2.87 Å apart.", "relaxation_energy_eV": {"HSE06": 0.39, "DD-r²SCAN": 0.44, "HISS": 0.64, "r²SCAN": 0.24}, "phonon_energy_meV": {"HSE06": 52, "DD-r²SCAN": 53, "HISS": 55, "r²SCAN": 48}, "Huang_Rhys_factor": {"HSE06": 6.6, "DD-r²SCAN": 7.4, "HISS": 11.0, "r²SCAN": 3.8}}, {"charge": -2, "net_spin_μB": 0, "structure_in_HSE06": "One Be lies on a 4-fold site of Si, with 4 C at 1.88 to 1.92 Å. One Ti lies on a 4-fold site of Si, with 4 C at 1.92 to 2.08 Å. Those two atoms are 2.95 Å apart.", "relaxation_energy_eV": {"HSE06": 0.71, "DD-r²SCAN": 0.77, "HISS": 0.9, "r²SCAN": 0.57}, "phonon_energy_meV": {"HSE06": 74, "DD-r²SCAN": 74, "HISS": 74, "r²SCAN": 73}, "Huang_Rhys_factor": {"HSE06": 9.2, "DD-r²SCAN": 10.0, "HISS": 12.0, "r²SCAN": 7.3}}], "electron_capture": {"reaction": "Be_Si–Ti_Si(-1) + e⁻ → Be_Si–Ti_Si(-2)", "centre": "repulsive", "energy_released_eV": {"HSE06": 2.1, "DD-r²SCAN": 2.27, "HISS": 2.3, "r²SCAN": 1.86}, "Marcus's_barrier_eV": {"HSE06": 1.07, "DD-r²SCAN": 1.14, "HISS": 0.76}, "emitted_light_eV": {"HSE06": 1.38, "DD-r²SCAN": 1.5, "HISS": 1.4, "r²SCAN": 1.28}, "its_width_at_0_K_eV": {"HSE06": 0.53, "DD-r²SCAN": 0.54, "HISS": 0.56, "r²SCAN": 0.51}, "absorbed_light_that_frees_the_carrier_eV": {"HSE06": 2.49, "DD-r²SCAN": 2.71, "HISS": 2.94, "r²SCAN": 2.09}, "direct_multiphonon_cross_section_at_300_K_cm²": {"HSE06": 1.9e-22, "DD-r²SCAN": 4.2e-23, "HISS": 2e-22, "r²SCAN": 5.9e-22}, "its_range_among_the_hybrids_in_decades": 0.7, "in_HSE06": {"coupling_eV_per_u½Å": 0.043, "coupling_taken_at": "Be_Si–Ti_Si(-1)", "Sommerfeld_factor_at_300_K": 0.014, "coefficient_at_300_K_cm³_per_s": 3.7e-15, "cross_section_cm²": {"150 K": 1.7e-23, "450 K": 1.4e-21}, "its_activation_energy_near_300_K_eV": 0.12}}, "hole_capture": {"reaction": "Be_Si–Ti_Si(-2) + h⁺ → Be_Si–Ti_Si(-1)", "centre": "attractive", "energy_released_eV": {"HSE06": 1.04, "DD-r²SCAN": 1.23, "HISS": 1.38, "r²SCAN": 0.75}, "barrier_rests_on_an_extended_curve_in": "DD-r²SCAN and HISS", "barrier_on_the_curves_eV": {"HSE06": "not found, as the level stops moving", "DD-r²SCAN": "0.3 to 0.4, by where the extension begins", "r²SCAN": "not found, as the level stops moving"}, "Marcus's_barrier_eV": {"HSE06": 0.11, "DD-r²SCAN": 0.16, "HISS": 0.12}, "emitted_light_eV": {"HSE06": 0.65, "DD-r²SCAN": 0.79, "HISS": 0.74, "r²SCAN": 0.52}, "absorbed_light_that_frees_the_carrier_eV": {"HSE06": 1.76, "DD-r²SCAN": 2.0, "HISS": 2.28, "r²SCAN": 1.33}, "doubts_on_the_cross_section": "An attractive centre often captures much faster through its hydrogen-like states. A value over 2.6e-14 cm² passes what s-wave scattering allows at 300 K, so it only shows that the capture is very fast.", "direct_multiphonon_cross_section_at_300_K_cm²": {"HISS": 7.4e-14}, "in_HSE06": {"coupling_eV_per_u½Å": 0.12, "coupling_taken_at": "Be_Si–Ti_Si(-1)", "Sommerfeld_factor_at_300_K": 27.0}}, "agreement_between_methods": {"the_level_lies": {"in the gap's lower half": "HSE06, DD-r²SCAN, HISS and r²SCAN"}, "the_electron's_capture_is": {"inverted": "HSE06, DD-r²SCAN, HISS and r²SCAN"}, "the_hole's_capture_is": {"inverted": "HSE06, DD-r²SCAN, HISS and r²SCAN"}, "range_of_λ_among_the_hybrids_as_percent_of_its_mean": 34}, "atoms_in_HSE06": {"orbital_that_takes_the_carrier": "By Löwdin's projections at x = 0.5 and one k-point, which can make like atoms differ, it has 46% on C7 (mostly p) and 6% on C2 (mostly p), and 5% on the half of the atoms that is furthest from the defect.", "bonds_and_near_distances_that_change_most_Å_from_-1_to_-2": ["C7–Be1 2.260 → 1.883", "C2–Be1 1.824 → 1.916", "C3–Be1 1.837 → 1.918", "C1–Be1 1.810 → 1.883", "C3–Ti1 2.993 → 2.949", "C2–Ti1 1.949 → 1.918"], "columns": "atom | place at x = 0, in Å from the defect's middle | move to x = 1, in Å | moments at x = 0 and 1, in μB | Bader charges likewise", "nearest_atoms": ["Be1 | 0.77 0.33 -1.17 | 0.00 0.22 -0.07 | 0.05 0.00 | 1.65 1.65", "Ti1 | -0.77 -0.33 1.17 | 0.01 0.00 -0.04 | 0.02 0.00 | 1.88 1.87", "C1 | 2.29 -0.35 -1.86 | 0.00 -0.01 0.00 | 0.03 0.00 | -2.88 -2.88", "C2 | 0.86 0.61 0.63 | 0.00 -0.01 0.04 | 0.04 0.00 | -2.56 -2.53", "C3 | -0.81 -0.35 -1.83 | -0.01 -0.01 0.01 | 0.03 0.00 | -2.87 -2.86", "C4 | -2.45 0.61 0.62 | -0.01 0.01 -0.01 | 0.00 0.00 | -2.65 -2.67", "C5 | -0.79 -2.26 0.62 | 0.00 -0.01 0.00 | 0.00 0.00 | -2.65 -2.67", "C6 | -0.79 -0.35 3.23 | 0.00 0.00 -0.01 | 0.00 0.00 | -2.66 -2.67", "C7 | 0.75 2.46 -1.91 | 0.00 -0.14 0.05 | 0.46 0.00 | -2.36 -2.88", "Si1 | 0.75 2.30 -3.76 | 0.00 0.01 0.06 | 0.04 0.00 | 2.87 2.86"]}, "curves_in_HSE06": {"columns": "x | Q in u½Å | the cell's energy in eV above its own minimum, of Be_Si–Ti_Si(-1) | of Be_Si–Ti_Si(-2). Brackets mark a point that the curve leaves out, as one charge's electrons are changing their state there or before it, and a dash one that wasn't obtained.", "points": ["-2.43 | -2.72 | 2.598 | 5.350", "-1.79 | -2.01 | 1.403 | 3.758", "-1.19 | -1.33 | 0.607 | 2.464", "-0.59 | -0.66 | 0.147 | 1.417", "0.00 | 0.00 | 0.000 | 0.624", "0.25 | 0.28 | 0.025 | 0.371", "0.50 | 0.56 | 0.099 | 0.175", "0.75 | 0.84 | 0.212 | 0.047", "1.00 | 1.12 | (0.306) | 0.000", "1.44 | 1.61 | (0.490) | 0.184", "1.77 | 1.99 | (0.926) | 0.652", "2.07 | 2.32 | (1.697) | 1.460", "2.35 | 2.63 | (2.870) | 2.673"]}, "host_crystal": {"primitive_cell_Å": ["3.0779 0.0000 0.0000", "-1.5390 2.6655 0.0000", "0.0000 0.0000 10.0772"], "supercell_matrix": [[0, 4, 0], [2, -1, -1], [-5, -2, 0]], "nearest_image_Å": 12.3, "means_over_directions_in_r²SCAN": {"optical_permittivity": 6.64, "static_permittivity": 10.0, "mean_longitudinal_optical_phonon_meV": 121}, "masses_of_one_band_and_valley_in_HSE06": {"electron": {"density_of_states": 0.35, "harmonic_mean": 0.34}, "hole": {"density_of_states": 1.6, "harmonic_mean": 0.68}}}, "notes_on_the_results": {"notes_with_values_in_HSE06_unless_they_name_another_method": ["In HSE06 and r²SCAN the level stops moving along the line before it reaches the valence band. An excited state, which an extended curve may follow, or other motions could still take it there, so this doesn't show that holes are captured slowly.", "In HSE06, DD-r²SCAN and HISS the carrier changes its orbital on the defect between the minima. The curves keep to one orbital, so barriers beyond that change are less sure.", "In r²SCAN the carrier moves to other atoms on the way to the valence band, and the curves follow it. Its first orbital might still reach the band."]}, "run_times": ["HSE06 relaxation and search for lower electronic states in our DFT code (160 atoms): 518 s on 32 vCPUs (AMD EPYC 9755).", "HSE06 relaxation and search for lower electronic states in our DFT code, 2 runs (160 atoms): 26 to 32 s each on one H100.", "HSE06 in our DFT code: both charges' relaxations, the points of both curves, and the searches for lower electronic states (160 atoms): 181 s on one H100.", "HSE06 relaxation of the perfect supercell, and band edges in the primitive cell, in our DFT code (160 atoms): 12 s on one H200.", "HSE06 electron–phonon couplings with the band edges in our DFT code (160 atoms): 119 s on one H100.", "DD-r²SCAN in our DFT code: both charges' relaxations, the points of both curves, and the searches for lower electronic states (160 atoms): 215 s on one H100.", "DD-r²SCAN relaxation of the perfect supercell, and band edges in the primitive cell, in our DFT code (160 atoms): 15 s on one H100.", "HISS in our DFT code: both charges' relaxations, the points of both curves, and the searches for lower electronic states (160 atoms): 321 s on one H100.", "HISS relaxation of the perfect supercell, and band edges in the primitive cell, in our DFT code (160 atoms): 33 s on one H200.", "r²SCAN in our DFT code: both charges' relaxations, the points of both curves, and the searches for lower electronic states (160 atoms): 1,047 s on 32 vCPUs (AMD EPYC 9755).", "r²SCAN relaxation of the perfect supercell, and band edges in the primitive cell, in our DFT code (160 atoms): 17 s on 32 vCPUs (AMD EPYC)."]}